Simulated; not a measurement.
{"formula": "MgAl2O4", "space_group": "Fd-3m", "property": "a dopant's or impurity's charge states, levels and formation energy", "of": {"defect": "Co on Mg's site"}, "series": ["Guests on Mg's site in MgAl2O4 (Fd-3m)", "Co on Mg's site in different crystals"], "results": {"r²SCAN": {"method": {"name": "r²SCAN supercell at one k-point, searched from several starting structures in PBEsol, corrected for its size, and set against HSE06's band edges, with the energies of the states that are stable or nearly so from a larger supercell of 182 atoms", "program": "VASP 6.6.1 for the supercells and the alignment of the band edges, and our DFT code for the host's permittivities, gap in HSE06 and competing phases, with our own scripts for the search, the relaxations and the size correction", "known_error": "As it's run here, against 45 measured levels of 3d metals on a site (19 in Si or Ge), this method was 0.21 eV off on average, or 17% of the gap (101% at worst), and mostly too high, where guessing mid-gap is 24% off. Any that it didn't find in the gap (8) count as at its edge. That missed our pass mark, since it often mistook the change from one guest to another. As it's run here, 30 levels of 3d metals were 0.19 eV from measured ones on average, or 22% of their mean depth, and mostly too high. Any that it didn't find in the gap (1) count as at its edge. The tests of the method as it's run here weren't blind: the calculation, and our rules for which values count, were refined after results on those cases had been seen, though nothing was fitted to them. With earlier builds and no larger supercell, a blind test passed our mark on 28 levels of Ti to Cu, nearly all in tetrahedral semiconductors, whose depths were 0.18 eV from measured ones on average (21% of the mean depth), though both in gaps of over 3.5 eV were 0.8 eV too high. Formation energies were checked only for 8 interstitial 3d metals in Si, and were 0.43 eV (16%) from measured ones on average, and mostly too low.", "formation_energies": "They are VASP's, all lowered by 0.12 eV, which is our DFT code's difference from it on single points at a charge of 0, each with its own elements. That is because VASP's PAW files here are lighter."}, "values": {"host_band_gap_in_HSE06_eV": 7.18, "stable_charges": [2, 1, 0, -1], "further_charges_may_be_stable": true, "transition_levels": [{"charges": "+2/+1", "above_valence_band_eV": 0.97, "below_conduction_band_eV": 6.21}, {"charges": "+1/0", "above_valence_band_eV": 2.33, "below_conduction_band_eV": 4.86}, {"charges": "0/-1", "above_valence_band_eV": 6.47, "below_conduction_band_eV": 0.72}], "formation_energy_with_fermi_level_at_valence_band_top_eV": {"+3": -2.65, "+2": -3.31, "+1": -2.33, "0": -0.01, "-1": 6.46}, "formation_energy_with_fermi_level_in_mid_gap_eV": -0.01, "growth_for_these_energies": {"favours_the_defect": "most", "chemical_potentials_from_elements_at_0_K_eV": {"Co": 0.0, "Mg": -3.64}, "in_equilibrium_with": ["solid CoAl₂O₄ from the Materials Project"]}, "unpaired_electrons": {"+2": 5, "+1": 4, "0": 3, "-1": 2}, "capture_of_a_carrier": {"charge_before": 1, "captures": "electron", "zero_phonon_line_eV": 4.85, "relaxation_energy_eV": 1.08, "mean_phonon_energy_meV": 89, "huang_rhys_factor": 12.2, "classical_barrier_to_nonradiative_capture_eV": 3.28, "emission_peak_if_radiative_eV": 3.77, "emission_width_at_300_K_eV": 0.75}}, "bader_charges": {"method": "Bader's partition of r²SCAN's density in our DFT code, on VASP's structures and spins, in units of e. They are usually much smaller than formal charges.", "by_the_cell's_charge": {"+2": {"guest": 1.78, "atom_that_it_replaces": 1.75, "nearest_neighbours": [{"element": "O", "count": 4, "mean_charge": -1.38, "in_the_perfect_crystal": -1.73}]}, "+1": {"guest": 1.65, "atom_that_it_replaces": 1.75, "nearest_neighbours": [{"element": "O", "count": 4, "mean_charge": -1.52, "in_the_perfect_crystal": -1.73}]}, "0": {"guest": 1.32, "atom_that_it_replaces": 1.75, "nearest_neighbours": [{"element": "O", "count": 4, "mean_charge": -1.63, "in_the_perfect_crystal": -1.73}]}, "−1": {"guest": 0.75, "atom_that_it_replaces": 1.75, "nearest_neighbours": [{"element": "O", "count": 4, "mean_charge": -1.68, "in_the_perfect_crystal": -1.73}]}}}, "second_code": {"method": "Our DFT code repeated the stable states in r²SCAN as single points on VASP's structures and spins, with its own PAW files and its own energies of the elements. It then searched each for a lower electronic state, with the spin free and the atoms held. The structures, the band edges, any change in a larger supercell and any hydrogen-like estimate are taken from the first calculation, so those aren't checked.", "levels_above_valence_band": {"(+2/+1)": {"VASP_eV": 0.97, "dft_eV": 1.01, "difference_as_percent_of_the_gap": 0.5}, "(+1/0)": {"VASP_eV": 2.33, "dft_eV": 2.38, "difference_as_percent_of_the_gap": 0.8}, "(0/−1)": {"VASP_eV": 6.47, "dft_eV": 6.47, "difference_as_percent_of_the_gap": 0.0}}, "formation_energy_from_the_elements_in_mid_gap": {"VASP_eV": 3.75, "dft_eV": 3.63, "difference_as_percent": -3.1}, "search_by_charge": {"+2": "It found no state more than 0.05 eV lower.", "+1": "It found no state more than 0.05 eV lower.", "0": "It found no state more than 0.05 eV lower.", "−1": "It found no state more than 0.05 eV lower."}}}, "HSE06": {"method": {"name": "HSE06 supercell at one k-point, with the atoms relaxed from where r²SCAN left them after a search in PBEsol, and corrected for its size, with r²SCAN's changes of energy in a larger supercell of 182 atoms", "program": "Our DFT code, after the semilocal runs in VASP 6.6.1, with our own scripts for the search, the relaxations and the size correction", "known_error": "As it's run here, against 45 measured levels of 3d metals on a site (19 in Si or Ge), this method was 0.18 eV off on average, or 16% of the gap (101% at worst), where guessing mid-gap is 24% off. Any that it didn't find in the gap (7) count as at its edge. That missed our pass mark, since it often mistook the change from one guest to another. As it's run here, 30 levels of 3d metals were 0.18 eV from measured ones on average, or 21% of their mean depth. Any that it didn't find in the gap (5) count as at its edge. The tests of the method as it's run here weren't blind: the calculation, and our rules for which values count, were refined after results on those cases had been seen, though nothing was fitted to them."}, "values": {"host_band_gap_eV": 7.18, "stable_charges": [2, 1, 0, -1], "further_charges_may_be_stable": true, "transition_levels": [{"charges": "+2/+1", "above_valence_band_eV": 0.27, "below_conduction_band_eV": 6.91}, {"charges": "+1/0", "above_valence_band_eV": 1.92, "below_conduction_band_eV": 5.26}, {"charges": "0/-1", "above_valence_band_eV": 6.65, "below_conduction_band_eV": 0.53}], "capture_of_a_carrier": {"charge_before": 1, "captures": "electron", "zero_phonon_line_eV": 5.26, "relaxation_energy_eV": 1.2, "mean_phonon_energy_meV": 91, "huang_rhys_factor": 13.2, "classical_barrier_to_nonradiative_capture_eV": 3.45, "emission_peak_if_radiative_eV": 4.07, "emission_width_at_300_K_eV": 0.8}}}, "DD-RSH-CAM": {"method": {"name": "DD-RSH-CAM supercell at one k-point, with the atoms relaxed from where r²SCAN left them after a search in PBEsol, and corrected for its size, with r²SCAN's changes of energy in a larger supercell of 182 atoms", "program": "Our DFT code, after the semilocal runs in VASP 6.6.1, with our own scripts for the search, the relaxations and the size correction", "known_error": "As it's run here, against 42 measured levels of 3d metals on a site (19 in Si or Ge), this method was 0.23 eV off on average, or 19% of the gap (89% at worst), where guessing mid-gap is 24% off. Any that it didn't find in the gap (7) count as at its edge. That missed our pass mark, since it often mistook the change from one guest to another. It gave no value for 3 more. As it's run here, 27 levels of 3d metals were 0.44 eV from measured ones on average, or 51% of their mean depth. We count that as a miss. Any that it didn't find in the gap (7) count as at its edge. It gave no value for 3 more, which may be the harder ones. The tests of the method as it's run here weren't blind: the calculation, and our rules for which values count, were refined after results on those cases had been seen, though nothing was fitted to them."}, "values": {"host_band_gap_eV": 9.23, "stable_charges": null, "transition_levels": [{"charges": "+1/0", "above_valence_band_eV": 3.14, "below_conduction_band_eV": 6.1}, {"charges": "0/-1", "above_valence_band_eV": 9.19, "below_conduction_band_eV": 0.05}], "capture_of_a_carrier": {"charge_before": 1, "captures": "electron", "zero_phonon_line_eV": 6.1, "relaxation_energy_eV": 1.39, "mean_phonon_energy_meV": 92, "huang_rhys_factor": 15.2, "classical_barrier_to_nonradiative_capture_eV": 3.97, "emission_peak_if_radiative_eV": 4.71, "emission_width_at_300_K_eV": 0.87}}}}, "agreement": "The functionals r²SCAN and HSE06 agree that this defect can turn positive (a donor level) or negative (an acceptor level), and that it is stable at a charge of +2, +1, 0 and −1. A level counts here however deep it is, and needn't dope the crystal. Further charges may be stable in each. The defect has no settled list of charges in DD-RSH-CAM. Of the levels that can be compared, (0/−1) differs most: r²SCAN, HSE06 and DD-RSH-CAM put it 90%, 93% and 100% of the way up their gaps, and differ by 10% of the gap. These results aren't independent: the hybrids start from r²SCAN's structures and spins, or from each other's, and try no other charge, and r²SCAN takes HSE06's band edges. At a charge of +3 their spins differ, with a net moment of 0 μB in r²SCAN, 0 μB in HSE06 and 4 μB in DD-RSH-CAM.", "formation_energy_from_the_elements_in_mid_gap": {"about": "The guest comes from its element at 0 K, and any atom that it replaces returns to its own, so no compound limits their chemical potentials. The Fermi level is in the middle of HSE06's gap, and each method has its own lowest charge there. The elements have r²SCAN's structures and magnetic orders in each method, but for weak moments and moves worth under 0.05 eV, and any change that r²SCAN found in a larger supercell is added in each. Unless it's noted otherwise, the r²SCAN and rev-vdW-DF2 values are VASP's, shifted by our DFT code's difference from it on single points in r²SCAN. The HSE06 value comes from the same code and supercells as its levels, with no dispersion forces. The rev-vdW-DF2 value comes from single points in VASP on r²SCAN's structures and spins, at each charge within 0.5 eV of the lowest in r²SCAN. HSE06's and rev-vdW-DF2's formation energies haven't been checked against measurements. HSE06's value rests on elemental Co, and a hybrid is poorly suited to a magnetic metal.", "r²SCAN": {"program": "VASP, shifted towards our DFT code", "charge": 0, "energy_eV": 3.63}, "HSE06": {"program": "our DFT code", "charge": 0, "energy_eV": 2.4, "by_charge_with_fermi_level_at_valence_band_top_eV": {"+2": 0.21, "+1": 0.48, "0": 2.4, "−1": 9.05}}, "rev-vdW-DF2": {"program": "VASP, shifted towards our DFT code", "charge": 0, "energy_eV": 4.43}, "agreement": {"on_the_sign": "they agree", "spread_eV": 2.03, "spread_as_percent_of_the_mean_size": 58}}, "explaining_quantities": {"about": "These are for the first supercell, and the charges that came out stable, except those whose energy is only an estimate. Each functional relaxes from the last one's structure, and stops once it's predicted to gain under 8 meV more (16 in r²SCAN, after its first step), so distances may be a few hundredths of an Å off its own minimum, or still the last one's. One k-point can split bonds that should be equal, by as much as 6% for a soft centre in a narrow gap, and so a splitting of that size doesn't show a real distortion. A guest's move off its site may be false too. Orbitals are Kohn–Sham ones at the supercell's one k-point, which misses the band edges, and count from that functional's own valence-band top with no correction for the cell's charge, so they aren't transition levels. The nearest atoms needn't all be bonded.", "host_band_edges_on_r²SCAN's_structure_with_the_mean_potentials_aligned": {"r²SCAN": {"valence_band_top_eV": 0.0, "conduction_band_bottom_eV": 6.2}, "HSE06": {"valence_band_top_eV": -0.86, "conduction_band_bottom_eV": 6.32}}, "host_static_permittivity_in_r²SCAN_principal_values": [8.0, 8.0, 8.0], "r²SCAN": {"moments_and_shares": "within VASP's atomic spheres", "nearest_atoms_of_the_replaced_atom_Å": {"O": [1.94, 1.94, 1.94, 1.94]}, "by_charge": {"+2": {"no_atom_moved_in_this_functional": true, "nearest_atoms_Å": {"O": [1.81, 1.82, 1.82, 1.82]}, "guest_off_its_site_Å": 0.0, "largest_move_of_a_host_atom_Å": 0.13, "the_cell's_moment_μB": 5, "moment_on_the_guest_μB": 3.2, "highest_filled_orbital": {"eV": -0.07, "percent_on_the_guest": 0}, "lowest_empty_orbital": {"eV": 0.75, "percent_on_the_guest": 72}}, "+1": {"nearest_atoms_Å": {"O": [1.87, 1.88, 1.88, 1.88]}, "guest_off_its_site_Å": 0.0, "largest_move_of_a_host_atom_Å": 0.07, "the_cell's_moment_μB": 4, "moment_on_the_guest_μB": 3.02, "highest_filled_orbital": {"eV": 0.74, "percent_on_the_guest": 75}, "lowest_empty_orbital": {"eV": 1.47, "percent_on_the_guest": 84}}, "0": {"nearest_atoms_Å": {"O": [1.95, 1.96, 1.96, 1.96]}, "guest_off_its_site_Å": 0.0, "largest_move_of_a_host_atom_Å": 0.01, "the_cell's_moment_μB": 3, "moment_on_the_guest_μB": 2.64, "highest_filled_orbital": {"eV": 2.31, "percent_on_the_guest": 91}, "lowest_empty_orbital": {"eV": 4.96, "percent_on_the_guest": 91}}, "-1": {"nearest_atoms_Å": {"O": [1.9, 2.08, 2.08, 2.08]}, "guest_off_its_site_Å": 0.18, "largest_move_of_a_host_atom_Å": 0.14, "the_cell's_moment_μB": 2, "moment_on_the_guest_μB": 1.87, "highest_filled_orbital": {"eV": 5.63, "percent_on_the_guest": 92}, "lowest_empty_orbital": {"eV": 6.99, "percent_on_the_guest": 4}}}}, "HSE06": {"moments_and_shares": "Hirshfeld's and Voronoi's, in our DFT code", "nearest_atoms_of_the_replaced_atom_Å": {"O": [1.94, 1.94, 1.94, 1.94]}, "by_charge": {"+2": {"nearest_atoms_Å": {"O": [1.79, 1.79, 1.79, 1.79]}, "guest_off_its_site_Å": 0.0, "largest_move_of_a_host_atom_Å": 0.16, "the_cell's_moment_μB": 5, "moment_on_the_guest_μB": 3.33, "highest_filled_orbital": {"eV": -0.07, "percent_on_the_guest": 0}, "lowest_empty_orbital": {"eV": 2.36, "percent_on_the_guest": 70}}, "+1": {"nearest_atoms_Å": {"O": [1.86, 1.86, 1.86, 1.87]}, "guest_off_its_site_Å": 0.01, "largest_move_of_a_host_atom_Å": 0.08, "the_cell's_moment_μB": 4, "moment_on_the_guest_μB": 3.17, "highest_filled_orbital": {"eV": 0.01, "percent_on_the_guest": 12}, "lowest_empty_orbital": {"eV": 3.25, "percent_on_the_guest": 81}}, "0": {"no_atom_moved_in_this_functional": true, "nearest_atoms_Å": {"O": [1.95, 1.96, 1.96, 1.96]}, "guest_off_its_site_Å": 0.0, "largest_move_of_a_host_atom_Å": 0.01, "the_cell's_moment_μB": 3, "moment_on_the_guest_μB": 2.69, "highest_filled_orbital": {"eV": 1.44, "percent_on_the_guest": 79}, "lowest_empty_orbital": {"eV": 7.08, "percent_on_the_guest": 80}}, "-1": {"nearest_atoms_Å": {"O": [1.91, 2.07, 2.07, 2.07]}, "guest_off_its_site_Å": 0.16, "largest_move_of_a_host_atom_Å": 0.13, "the_cell's_moment_μB": 2, "moment_on_the_guest_μB": 1.88, "highest_filled_orbital": {"eV": 5.53, "percent_on_the_guest": 83}, "lowest_empty_orbital": {"eV": 7.99, "percent_on_the_guest": 2}}}}, "DD-RSH-CAM": {"moments_and_shares": "Hirshfeld's and Voronoi's, in our DFT code", "nearest_atoms_of_the_replaced_atom_Å": {"O": [1.95, 1.95, 1.95, 1.95]}, "by_charge": {"+3": {"is_settled": false, "nearest_atoms_Å": {"O": [1.78, 1.78, 1.78, 1.79]}, "guest_off_its_site_Å": 0.0, "largest_move_of_a_host_atom_Å": 0.17, "the_cell's_moment_μB": 4, "moment_on_the_guest_μB": 3.65, "highest_filled_orbital": {"eV": -0.01, "percent_on_the_guest": 0}, "lowest_empty_orbital": {"eV": 4.15, "percent_on_the_guest": 0}}, "+1": {"is_settled": false, "nearest_atoms_Å": {"O": [1.86, 1.87, 1.87, 1.87]}, "guest_off_its_site_Å": 0.0, "largest_move_of_a_host_atom_Å": 0.09, "the_cell's_moment_μB": 4, "moment_on_the_guest_μB": 3.45, "highest_filled_orbital": {"eV": -0.05, "percent_on_the_guest": 0}, "lowest_empty_orbital": {"eV": 6.87, "percent_on_the_guest": 84}}, "0": {"is_settled": false, "nearest_atoms_Å": {"O": [1.97, 1.97, 1.97, 1.97]}, "guest_off_its_site_Å": 0.0, "largest_move_of_a_host_atom_Å": 0.02, "the_cell's_moment_μB": 3, "moment_on_the_guest_μB": 2.8, "highest_filled_orbital": {"eV": 0.35, "percent_on_the_guest": 52}, "lowest_empty_orbital": {"eV": 10.01, "percent_on_the_guest": 3}}, "-1": {"is_settled": false, "nearest_atoms_Å": {"O": [1.98, 2.08, 2.08, 2.09]}, "guest_off_its_site_Å": 0.1, "largest_move_of_a_host_atom_Å": 0.14, "the_cell's_moment_μB": 2, "moment_on_the_guest_μB": 1.93, "highest_filled_orbital": {"eV": 5.59, "percent_on_the_guest": 85}, "lowest_empty_orbital": {"eV": 10.12, "percent_on_the_guest": 2}}}}}, "structure": {"host": {"relaxed_in": "r²SCAN", "relaxed_by": "our DFT code", "origin_choice": 2, "cell": {"a": 8.085}, "sites": [["Mg", "8a", 0.125, 0.125, 0.125], ["Al", "16d", 0.5, 0.5, 0.5], ["O", "32e", 0.2636, 0.2636, 0.2636]], "starting_structure": "a measured one from the Crystallography Open Database"}, "defect_in_r²SCAN": {"supercell_vectors_Å": [[-8.085, -4.042, 4.042], [-4.042, 4.042, 8.085], [-4.042, 8.085, -4.042]], "the_16_nearest_atoms_from_the_guest_by_charge_Å": {"+2": [["O", -1.05, 1.05, -1.05], ["O", 1.05, 1.06, 1.05], ["O", 1.05, -1.05, -1.05], ["O", -1.05, -1.05, 1.05], ["O", 0.88, -0.88, 3.14], ["O", 3.14, -0.88, 0.88], ["O", -3.14, 0.89, 0.89], ["O", 0.89, 0.89, -3.14], ["O", -3.14, -0.9, -0.89], ["O", -0.89, -0.9, -3.14], ["Al", 3.08, -0.99, -1.0], ["Al", -1.0, -0.99, 3.08], ["Al", -1.0, 0.99, -3.09], ["Al", -3.09, 0.99, -1.0], ["Al", 3.09, 1.01, 0.99], ["Al", 0.99, 1.01, 3.09]], "+1": [["O", -1.07, 1.09, -1.07], ["O", 1.08, -1.1, -1.07], ["O", -1.07, -1.1, 1.08], ["O", 1.08, 1.1, 1.08], ["Al", -0.99, 1.0, -3.05], ["Al", -3.05, 1.0, -0.99], ["Al", -3.05, -1.01, 1.0], ["Al", 1.0, -1.01, -3.05], ["Al", 3.06, -1.01, -1.0], ["Al", -1.0, -1.01, 3.06], ["Al", 3.06, 1.01, 1.0], ["Al", 1.0, 1.01, 3.06], ["O", -3.13, 0.89, 0.91], ["O", 0.91, 0.89, -3.13], ["O", -3.13, -0.9, -0.9], ["Al", -1.0, 3.07, -1.0]], "0": [["O", -1.13, -1.13, 1.13], ["O", 1.13, -1.13, -1.13], ["O", -1.13, 1.13, -1.13], ["O", 1.13, 1.13, 1.13], ["Al", -1.01, -1.01, 3.04], ["Al", -1.01, -3.04, 1.01], ["Al", 1.01, 1.01, 3.04], ["Al", -3.04, 1.01, -1.01], ["Al", 3.04, -1.01, -1.01], ["Al", 3.04, 1.01, 1.01], ["Al", -1.01, 1.01, -3.04], ["Al", 1.01, -3.04, -1.01], ["Al", -3.04, -1.01, 1.01], ["Al", 1.01, -1.01, -3.04], ["Al", -1.01, 3.04, -1.01], ["Al", 1.01, 3.04, 1.01]], "-1": [["O", 1.1, 1.1, 1.1], ["O", -1.28, 1.03, -1.28], ["O", 1.03, -1.28, -1.28], ["O", -1.28, -1.28, 1.03], ["Al", 2.94, 0.92, 0.92], ["Al", 0.92, 0.92, 2.94], ["Al", 0.92, 2.96, 0.92], ["O", -1.0, 0.8, 3.04], ["O", 3.04, 0.8, -1.0], ["Al", 2.9, -1.11, -1.12], ["Al", -1.12, -1.11, 2.9], ["O", 0.8, -1.0, 3.05], ["O", 3.05, -1.0, 0.8], ["Al", -1.12, 2.91, -1.12], ["O", 0.8, 3.06, -1.0], ["O", -1.0, 3.06, 0.8]]}}}, "notes": {"on all the methods": ["Charges from +3 to −2 were calculated, in a supercell of 84 atoms whose images lie 9.9 Å apart. There, at one mean-value k-point, away from Γ, VASP relaxed 54 defect structures with PBEsol, and then, with r²SCAN, the best at each charge that the defect held. A relaxation stops, often at its first step in the second functional, once it is predicted to gain under 4 meV more in the first or 8 meV in the second (16 after its first step), and that gain is counted. One that runs out of steps may have up to 50 meV left. The size correction (after Kumagai and Oba) uses a static permittivity of 8.0. Of the structures in PBEsol, 16 began from random distortions, at charges of +2, +1, 0 and −1. Where PBEsol left other forms near the best there, the lowest few were relaxed in r²SCAN too. Last, two in PBEsol began from the best structure of a nearby charge. That stage found no clearly lower state that is counted.", "Only the nearest neighbours are listed, so longer bonds may be left out.", "Every value leaves out spin–orbit coupling, which in r²SCAN hardly changes the host's gap.", "The host was relaxed with its symmetry kept. On a coarser k-mesh that both codes took, VASP's gap with the supercell's PAW files differs from our DFT code's in HSE06 by −0.018 eV (−0.3%), and in DD-RSH-CAM by −0.079 eV (−0.9%). The conduction-band bottom is set by our DFT code's gap, so depths below it from VASP's cells would change by as much against VASP's own.", "DD-RSH-CAM's share of exact exchange comes from the electronic permittivity in r²SCAN, and wasn't made self-consistent. Fitted to the screening in the random-phase approximation on r²SCAN's bands, its inverse range is 1.50 Å⁻¹.", "The search can still miss a lower structure. In 91 settled defects of a random sample, twelve further random starting structures at each charge that they held lowered the least energy at some Fermi level by over 0.1 eV in 11, in r²SCAN's first supercell. The median of those falls was 0.4 eV (17% of the gap), and the largest 1.9 eV. Counting unstable charges too, 27 of 424 states fell by over 0.1 eV. This record's values include no such further random structures.", "To scale any error here, 0.1 eV is 1.4% of this crystal's gap in HSE06. The tests and other runs of ours that the methods' notes cite mostly used earlier builds of the programs."], "on r²SCAN": ["Aligned by the mean electrostatic potential, HSE06's valence-band top lies 0.86 eV below r²SCAN's, and its conduction-band bottom 0.11 eV above r²SCAN's, whose gap is 6.20 eV with the supercell's settings. Unless it is said below, a deep level stays put while those edges move, so its depth changes by that edge's shift.", "With r²SCAN, VASP also relaxed the states that are stable or nearly so in a larger supercell, of 182 atoms whose images lie 12.8 Å apart, and corrected them likewise. That changed their energies by −0.02 eV at +2, +0.01 eV at +1, 0.00 eV at 0 and +0.05 eV at −1. The results include those changes, while the structures and the relaxation that follows a capture are the first cell's. Any other charge takes the change of the nearest one that was repeated. Counting from the valence-band top, the first cell alone gave (+2/+1) at 0.94 eV; (+1/0) at 2.34 eV; (0/−1) at 6.41 eV.", "At a charge of +1, with four unpaired electrons and 79% of the atoms' spin on one Co, it has 4 O at 1.88 Å, where Mg had 4 O at 1.94 Å. At a charge of 0, with three unpaired electrons and 92% of the atoms' spin on one Co, it has 4 O at 1.95 Å, where Mg had 4 O at 1.94 Å. At a charge of +2, with five unpaired electrons and 67% of the atoms' spin on one Co, it has 4 O at 1.82 Å, where Mg had 4 O at 1.94 Å. At a charge of −1, with two unpaired electrons and 97% of the atoms' spin on one Co, it has 4 O at 1.90 to 2.08 Å, where Mg had 4 O at 1.94 Å.", "At a charge of +1 the defect can capture an electron from the conduction-band bottom, which frees 4.85 eV. The atoms then move, by 1.0 amu^½ Å in mass-weighted distance, and give 1.08 eV to phonons, so the emission peaks at 3.77 eV. Of that relaxation, 0.45 eV is the correction for the cell's size, mostly for the ions' polarisation beyond it. The motion and its forces are only those within the cell. By the forces that set off that motion, the phonons' mean energy is 89 meV, and so the Huang–Rhys factor is 12. That makes the band 0.73 eV wide at half its height in the cold, and 0.75 eV at 300 K. The two states' parabolas cross 3.3 eV up, which is the classical barrier to capture without light. Any error in HSE06's gap passes into these energies. Stiff modes rule the phonons' mean energy, so the Huang–Rhys factor is a lower bound. This isn't the light of a transition within Co's own d or f shells, which wasn't calculated. In our tests of an earlier version of this method in GaN, emission peaks were 0.15 to 0.9 eV too low, or 4 to 26% of its gap.", "Where Co has a partly filled d or f shell, its levels are less sure, since r²SCAN misplaces such a shell. At a charge of +3 a state with four unpaired electrons lay lowest in PBEsol, but had some of its charge in a band. So the one that was kept, with no unpaired electrons, may be an excited state, and that charge more stable than it seems. The search stops at a charge of −2, though the defect may have room for more electrons. So a level may be missing, and the formation energy too high where the Fermi level is high. Runs beyond it were made, but some didn't settle or moved atoms too far out for this cell.", "With the Fermi level at the valence-band top, the formation energy is 14.91 eV at a charge of −2. By these runs that charge is never stable, and in a larger cell the defect may not keep it.", "O₂ is taken as no richer than at 1000 K and 1 bar, and all else is at 0 K. With the Fermi level less than 2.33 eV above the valence-band top, or less than 0.72 eV below the conduction-band bottom, its energy is below zero, so it would form until it had pushed the Fermi level back. When neutral it costs about nothing, so it mixes freely with the host.", "The size correction reaches 2.2 eV in the first supercell, so the energy at a charge of +3 is less sure. HSE06 often makes so wide a gap too narrow, by a few tenths of an eV or, in the widest, by over 2 eV, so levels may lie further from one edge or both than is given, and one just inside the true gap may be missed. The edges' error also passes into the formation energies of charged states, and of those with a shallow or localised carrier.", "The chemical potentials rest on energies at 0 K in r²SCAN, by our DFT code, of the elements, the host and any competing phases, each relaxed within its symmetry and searched for lower magnetic states in small cells. Those phases were picked from lists of known and predicted crystals by earlier calculations and learned potentials' estimates, so one may have been missed. Unmeasured cells that seem to be only the host with a little of the guest weren't counted.", "The formation energy depends only on the difference between the two chemical potentials, and other pairs may give the same."], "on HSE06": ["Our DFT code then relaxed the perfect cell and seven of the defect's structures in HSE06, on the same lattice. The perfect cell's atoms hardly moved. The valence-band top and the gap of 7.18 eV are HSE06's by our DFT code for the crystal's own cell, whose atoms were relaxed likewise, but on a k-mesh and with its symmetry kept. That hardly changed the gap.", "At each structure's end our DFT code searched for a lower electronic state, with the net spin free. The atoms were held in that search, so it can miss a state that is lower only once they have moved. For the states that count it found none more than 0.03 eV lower.", "With r²SCAN, VASP also relaxed the states that are stable or nearly so in a larger supercell, of 182 atoms whose images lie 12.8 Å apart, and corrected them likewise. That changed their energies by −0.02 eV at +2, +0.01 eV at +1, 0.00 eV at 0 and +0.05 eV at −1. HSE06 wasn't run in that cell, and its energies at those charges are given the same changes. Any other charge takes the change of the nearest one that was repeated.", "As the Fermi level rises through the gap, the defect's charge goes from +2 to +1, then 0, then −1. (+2/+1) lies 0.27 eV above the valence-band top and 6.91 eV below the conduction-band bottom. (+1/0) lies 1.92 eV above the valence-band top and 5.26 eV below the conduction-band bottom. (0/−1) lies 6.65 eV above the valence-band top and 0.53 eV below the conduction-band bottom.", "Counting from the valence-band top, the study from r²SCAN's energies, in the same gap, has (+2/+1) at 0.97 eV; (+1/0) at 2.33 eV; (0/−1) at 6.47 eV.", "At a charge of +1, with four unpaired electrons and 79% of the atoms' spin on one Co, it has 4 O at 1.86 Å, where Mg had 4 O at 1.94 Å. At a charge of +2, with five unpaired electrons and 67% of the atoms' spin on one Co, it has 4 O at 1.79 Å, where Mg had 4 O at 1.94 Å. At a charge of 0, with three unpaired electrons and 90% of the atoms' spin on one Co, it has 4 O at 1.95 Å, where Mg had 4 O at 1.94 Å. At a charge of −1, with two unpaired electrons and 93% of the atoms' spin on one Co, it has 4 O at 1.91 to 2.07 Å, where Mg had 4 O at 1.94 Å.", "The defect's own relaxation in HSE06 gained 0.14 eV at +3, 0.04 eV at +2, 0.01 eV at +1, 0.00 eV at 0, 0.01 eV at −1 and 0.01 eV at −2.", "At a charge of +1 the defect can capture an electron from the conduction-band bottom, which frees 5.26 eV. The atoms then move, by 1.0 amu^½ Å in mass-weighted distance, and give 1.20 eV to phonons, so the emission peaks at 4.07 eV. Of that relaxation, 0.46 eV is the correction for the cell's size, mostly for the ions' polarisation beyond it. The motion and its forces are only those within the cell. By the forces that set off that motion, the phonons' mean energy is 91 meV, and so the Huang–Rhys factor is 13. That makes the band 0.78 eV wide at half its height in the cold, and 0.80 eV at 300 K. The two states' parabolas cross 3.5 eV up, which is the classical barrier to capture without light. Any error in HSE06's gap passes into these energies. Stiff modes rule the phonons' mean energy, so the Huang–Rhys factor is a lower bound. This isn't the light of a transition within Co's own d or f shells, which wasn't calculated. This hybrid's light, as it's calculated here, wasn't checked against measurement.", "Where Co has a partly filled d or f shell, its levels are less sure, since its starting structures and spins come from semilocal functionals, and a hybrid too can misplace such a shell. That near the valence-band top, and at so high a charge, (+2/+1) may not lie in the gap at all, given the error of the correction for the cell's size. The search stops at a charge of −2, though the defect may have room for more electrons. So a level may be missing where the Fermi level is high. Runs beyond it were made, but some didn't settle or moved atoms too far out for this cell.", "HSE06 often makes so wide a gap too narrow, by a few tenths of an eV or, in the widest, by over 2 eV, so levels may lie further from one edge or both than is given, and one just inside the true gap may be missed.", "The search can miss holes that are trapped on separate anions, and the hybrid was given a further start for them only where its notes say so, on one choice of atoms. So a state with several holes may lie lower than any here, by some tenths of an eV or more, which would move or add levels on the valence band's side."], "on DD-RSH-CAM": ["Our DFT code then relaxed the perfect cell and eight of the defect's structures in DD-RSH-CAM, on the same lattice. The perfect cell's atoms moved by up to 0.01 Å, which gained 0.05 eV, and the defect's structures were given the same moves beforehand. The valence-band top and the gap of 9.24 eV are DD-RSH-CAM's by our DFT code for the crystal's own cell, whose atoms were relaxed likewise, but on a k-mesh and with its symmetry kept. That narrowed the gap by 0.02 eV. DD-RSH-CAM's share of exact exchange falls from 100% at short range to 34% at long range, which is the inverse of the crystal's electronic permittivity, and is half way between at 0.3 Å.", "At a charge of +3 the last holes include some on the host's atoms, up to 6.1 Å from the guest. Their level of 0.81 eV is hardly deeper, if at all, than that of a hole in the perfect crystal, which we estimate at 1.49 eV. So that charge isn't counted. Whether a charge more positive than +1 is stable isn't known.", "At each structure's end our DFT code searched for a lower electronic state, with the net spin free. The atoms were held in that search, so it can miss a state that is lower only once they have moved. For the states that count it found none more than 0.03 eV lower.", "With r²SCAN, VASP also relaxed the states that are stable or nearly so in a larger supercell, of 182 atoms whose images lie 12.8 Å apart, and corrected them likewise. That changed their energies by −0.02 eV at +2, +0.01 eV at +1, 0.00 eV at 0 and +0.05 eV at −1. DD-RSH-CAM wasn't run in that cell, and its energies at those charges are given the same changes. Any other charge takes the change of the nearest one that was repeated.", "As the Fermi level rises through the gap, the defect's charge seems to go from +3 to +1, then 0, then −1. (+3/+1) isn't settled, and came out 0.81 eV above the valence-band top and 8.42 eV below the conduction-band bottom. It takes more than one electron at once (negative U), and there the charge +2 lies 0.19 eV higher. (+1/0) lies 3.14 eV above the valence-band top and 6.10 eV below the conduction-band bottom. (0/−1) lies 9.19 eV above the valence-band top and 0.05 eV below the conduction-band bottom.", "Counting from the valence-band top, the study from r²SCAN's energies, in HSE06's gap of 7.2 eV, has (+2/+1) at 0.97 eV; (+1/0) at 2.33 eV; (0/−1) at 6.47 eV. That puts (+2/+1) 6.21 eV, (+1/0) 4.85 eV and (0/−1) 0.72 eV below HSE06's conduction-band bottom.", "At a charge of +1, with four unpaired electrons and 86% of the atoms' spin on one Co, it has 4 O at 1.87 Å, where Mg had 4 O at 1.95 Å. At a charge of 0, with three unpaired electrons and 93% of the atoms' spin on one Co, it has 4 O at 1.97 Å, where Mg had 4 O at 1.95 Å. At a charge of +3, with four unpaired electrons and 60% of the atoms' spin on one Co, it has 4 O at 1.78 Å, where Mg had 4 O at 1.95 Å. At a charge of −1, with two unpaired electrons and 96% of the atoms' spin on one Co, it has 4 O at 1.98 to 2.09 Å, where Mg had 4 O at 1.95 Å.", "In DD-RSH-CAM some of the charge is in a band at a charge of −2, so that state is left out.", "The defect's own relaxation in DD-RSH-CAM gained 0.92 eV at +3, 0.15 eV at +2, 0.02 eV at +1, 0.01 eV at 0 and 0.04 eV at −1.", "At a charge of +1 the defect can capture an electron from the conduction-band bottom, which frees 6.10 eV. The atoms then move, by 1.2 amu^½ Å in mass-weighted distance, and give 1.39 eV to phonons, so the emission peaks at 4.71 eV. Of that relaxation, 0.48 eV is the correction for the cell's size, mostly for the ions' polarisation beyond it. The motion and its forces are only those within the cell. By the forces that set off that motion, the phonons' mean energy is 92 meV, and so the Huang–Rhys factor is 15. That makes the band 0.84 eV wide at half its height in the cold, and 0.87 eV at 300 K. The two states' parabolas cross 4.0 eV up, which is the classical barrier to capture without light. Any error in DD-RSH-CAM's gap passes into these energies. Stiff modes rule the phonons' mean energy, so the Huang–Rhys factor is a lower bound. This isn't the light of a transition within Co's own d or f shells, which wasn't calculated. This hybrid's light, as it's calculated here, wasn't checked against measurement.", "Where Co has a partly filled d or f shell, its levels are less sure, since its starting structures and spins come from semilocal functionals, and a hybrid too can misplace such a shell. The search stops at a charge of −2, though the defect may have room for more electrons. So a level may be missing where the Fermi level is high. Runs beyond it were made, but some didn't settle or moved atoms too far out for this cell.", "The level (0/−1) lies so near the conduction-band bottom that the charge −1 may not be stable. In our tests on oxides of Zn, Cd or main-group metals, DD-RSH-CAM's gap was usually wider than the measured one, in nine of them by 0.7 eV on average. So this gap may be too wide, and levels may lie nearer one edge or both than is given.", "The search can miss holes that are trapped on separate anions, and the hybrid was given a further start for them only where its notes say so, on one choice of atoms. So a state with several holes may lie lower than any here, by some tenths of an eV or more, which would move or add levels on the valence band's side.", "No charge more positive than +3 was calculated, though it may reach one, so a level may be missing, and the formation energy too high."]}, "run_times": ["HSE06 single point, with a search for lower states, in our DFT code, 2 runs (84 atoms): 163 to 281 s each on 8 vCPUs (AMD EPYC).", "HSE06 relaxation, with a search for lower states, in our DFT code, 8 runs (84 atoms): 75 to 1,791 s each on 8 vCPUs (AMD EPYC).", "HSE06 band edges of the host in our DFT code (14 atoms): 12 s on 16 vCPUs (AMD EPYC).", "HSE06 relaxation of the host's own cell in our DFT code (14 atoms): 20 s on 8 vCPUs (AMD EPYC).", "HSE06 band edges of the host in our DFT code (14 atoms): 80 s on 8 vCPUs (Intel Xeon).", "DD-RSH-CAM single point, with a search for lower states, in our DFT code, 2 runs (84 atoms): 335 to 918 s each on 8 vCPUs (AMD EPYC, Intel Xeon).", "DD-RSH-CAM relaxation, with a search for lower states, in our DFT code, 10 runs (84 atoms): 305 to 6,997 s each on 8 vCPUs (AMD EPYC, Intel Xeon).", "DD-RSH-CAM band edges of the host in our DFT code (14 atoms): 18 s on 16 vCPUs (AMD EPYC).", "DD-RSH-CAM relaxation of the host's own cell in our DFT code (14 atoms): 108 s on 8 vCPUs (Intel Xeon).", "DD-RSH-CAM band edges of the host in our DFT code (14 atoms): 52 s on 8 vCPUs (AMD EPYC).", "HSE06 single point of a reference in our DFT code, 2 runs (2 atoms): 24 to 372 s each on 8 vCPUs (AMD EPYC).", "r²SCAN single point, with a search for lower states, in our DFT code, 5 runs (84 atoms): 34 to 110 s each on 8 vCPUs (AMD EPYC).", "r²SCAN single point of a reference in our DFT code, 2 runs (2 atoms): 4 to 17 s each on 8 vCPUs (AMD EPYC)."]}